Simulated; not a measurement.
{"formula": "SrTe", "space_group": "Fm-3m", "property": "an insulator's optical gap, which is its quasiparticle gap less the exciton's binding", "method": {"name": "G₀W₀ with the Bethe–Salpeter equation, starting from the crystal as relaxed in r²SCAN+rVV10", "program": "dft", "as_run": ["Optical gap by G₀W₀ and the Bethe–Salpeter equation, in the DFT code, from r²SCAN's states on its structure from r²SCAN+rVV10. Spin–orbit coupling, phonons and the ions' screening are left out."], "by_quantity": ["optical gap: G₀W₀ and the Bethe–Salpeter equation, for the lowest exciton, which may be dark or indirect; estimated for the indirect exciton, with the direct one at 3.90 eV"], "in_general": "The lowest singlet exciton's binding energy is taken off G₀W₀'s gap from r²SCAN, which copper can make 1 eV too low. Spin–orbit coupling, phonons and the ions' screening are left out. The result missed 45 measured optical gaps above 3 eV by 0.4 eV on average, against HSE06's 0.8. It was 0.3 eV too high in d⁰ and f⁰ oxides under 5 eV, probably partly because our basis is incomplete, and averaged 0.3 too low above 5 eV. The DFT code calculates the quasiparticle levels and solves the equation. Our own scripts extrapolate both in k-points and basis, subtract the binding from the gap, and use the Wannier–Mott formula for an exciton that is too wide.", "caveats": ["No parameter was fitted to measurement, but r²SCAN is G₀W₀'s usual start here because it came nearest to measured gaps in tests, which may have included this crystal."]}, "notes": ["Optical gap by G₀W₀ and the Bethe–Salpeter equation, in the DFT code, from r²SCAN's states on its structure from r²SCAN+rVV10. Spin–orbit coupling, phonons and the ions' screening are left out."], "structure": {"cell": {"a": 6.666}, "sites": [["Sr", "4a", 0, 0, 0], ["Te", "4b", 0.5, 0.5, 0.5]], "relaxed_in": "r²SCAN+rVV10", "starting_structure": "a calculated one from the Materials Project"}, "values": {"optical_gap_by_G₀W₀_and_the_Bethe–Salpeter_equation_in_eV": "3.09 (estimated for the indirect exciton, with the direct one at 3.90 eV)", "energy_of_the_lowest_direct_exciton_by_G₀W₀_and_the_Bethe–Salpeter_equation_in_eV": 3.9, "excess_of_the_least_direct_gap_over_the_band_gap_by_G₀W₀_before_the_exciton_in_eV": 0.81, "binding_energy_of_the_exciton_that_the_optical_gap_counts_in_eV": 0.21, "band_gap_by_G₀W₀_before_the_exciton_in_eV": 3.3, "is_found_to_have_a_dark_or_weak_lowest_exciton_with_no_bright_line_within_0.4_eV_(counted_as_no_if_its_brightness_isn't_calculated)": false}, "notes_on_the_results": {"notes": ["Band gap by G₀W₀: 3.30 eV, indirect, from Γ to X. The least direct gap is 4.11 eV, at X.", "On r²SCAN's bands, all moved by one shift, the equation binds the lowest singlet exciton by 0.21 eV below the least direct gap, with an electronic permittivity of 4.71 in the random-phase approximation, after numerical corrections to the 0.23 and 0.22 eV that meshes of 1728 and 2744 k-points give. G₀W₀'s own levels, by a run on a coarse mesh, hardly change that.", "The lowest singlet (3 states alike) is dark, with an oscillator strength under 0.0001 per nm³. It sets the optical gap all the same, since it can still absorb a little, by itself or with a phonon. The first bright line lies about 14 meV above it.", "Optical gap: 3.09 eV, with a numerical error of about 0.07 eV. That is an estimate of the indirect exciton's energy. Only the direct exciton is calculated, which lies at 3.90 eV, and the indirect one is taken to be bound as strongly. Light makes an indirect exciton only with a phonon, so absorption begins weakly.", "Spin–orbit coupling narrows r²SCAN's gap by 0.27 eV, which isn't included."], "on_the_method": {"caveats": ["Optical gap: 3.09 eV, with a numerical error of about 0.07 eV. That is an estimate of the indirect exciton's energy."], "uncertainty_of_the_calculation": {"optical gap": "0.07 eV"}}}, "run_times": {"this_calculation": ["G₀W₀@r²SCAN quasiparticle energies with their ground state, 6 runs (2 atoms): from 3 s (3×3×3 k-mesh, 181 bands, 100 eV screening cutoff) to 2.5 min (2×2×2 k-mesh, 1,358 bands, 400 eV screening cutoff) on 4 vCPUs (AMD EPYC), summing to 3.2 min.", "r²SCAN+rVV10 single point with band energies (2 atoms, 5×5×5 k-mesh, bands at 7 k-points): 5 s on 4 vCPUs (Intel Xeon Platinum 8175M).", "r²SCAN single point, 2 runs (2 atoms): 1 s (8×8×8 k-mesh) and 2 s (5×5×5 k-mesh) on 4 vCPUs (AMD EPYC).", "r²SCAN single point with band energies, 6 runs (2 atoms): from 1 s (5×5×5 k-mesh, bands at 12 k-points) to 3 s (8×8×8 k-mesh, bands at 16 k-points) on 4 vCPUs, summing to 12 s.", "r²SCAN DFPT permittivity and Born charges with their ground state (2 atoms, 7×7×7 k-mesh, 8×8×8 k-mesh for the field's response in a reduced basis, 12×12×12 k-mesh for the sum of the electric susceptibility): 31 s on 4 vCPUs (AMD EPYC).", "BSE@r²SCAN singlet and triplet excitons with their ground state and RPA screening, 5 runs (2 atoms): from 2 s (4×4×4 k-mesh, 3 valence and 4 conduction bands, 59 empty bands in the screening, 50 eV screening cutoff) to 7.0 min (14×14×14 k-mesh, 3 valence and 4 conduction bands, 59 empty bands in the screening, 50 eV screening cutoff) on 16 vCPUs, summing to 8.8 min.", "BSE@G₀W₀@r²SCAN singlet exciton with its quasiparticle energies and ground state (2 atoms, 4×4×4 k-mesh, 3 valence and 4 conduction bands, 168 empty bands in the screening, 100 eV screening cutoff): 4 s on 16 vCPUs (AMD EPYC).", "r²SCAN+SOC single point with band energies (2 atoms, 5×5×5 k-mesh, with a search for the band edges over many further k-points): 9 s on 4 vCPUs (AMD EPYC).", "Together these used 2.6 vCPU-hours."]}}